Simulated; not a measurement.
{"subject": "A step of wet etching: the Si–As bond of SiH₂(OH)–AsH₂, attacked in water by HO₂⁻, as an oxidant, with 3 further water molecules", "context": "The cluster is a free molecule that stands for one site of arsenic-doped silicon, with no lattice to hold it. The etchant is met in the SC-1 clean. Clusters and etchants are crossed systematically, so this needn't be a workable etch, and one step's rate isn't a film's etch rate.", "cluster_smiles": "O[SiH2:1][AsH2:2]", "etchant_smiles": "[O-:3][OH:4]", "numbered_atoms": "1 is the centre, 2 leaves it, and 3 or an atom like it attacks, and parts from 4. Protons on N, O, S and halogens are free to move, so the names are of the starting forms.", "total_charge": -1, "method": {"search": "A learned potential (OrbMol-v2), with a correction for the solvent that we fitted to DFT, searched at random for the complexes, intermediates and saddles, with protons passing directly or by way of the other molecules. It kept only paths on which the named etchant breaks the named bond, though a water may bind the centre too, and which leave the cluster's other bonds whole. So an attack by another of the molecules, on another bond or on a capping group may be faster. Most of that search ran on a quicker network that we taught to copy the potential, which then refined the lowest. All structures are closed shells, so no path by way of radicals, or of the solid's own electrons and holes, was searched.", "structures_and_vibrations": "B3LYP-D4 in PySCF, in a C-PCM continuum of water with SMD's radii (but at least 2 Å for metals), then converged the lowest candidates, followed each saddle downhill to both its ends by relaxations in short steps, and gave the vibrations, by differences of its forces. Its basis is def2-SVP on H to F, and def2-TZVP on heavier atoms without the main groups' f functions, with diffuse functions on N, chalcogens and halogens. Every structure, vibration and energy here is from DFT or beyond. ", "energies": "Final energies are single points by PySCF, in the def2-TZVPD basis with density fitting, in SMD's continuum of water at 25 °C, with SMD18's radii for Br and I and at least 2 Å for each metal. Elements past Kr have def2's scalar-relativistic core potentials, and there is no other relativity, no spin–orbit coupling and no counterpoise correction. The second continuum is C-PCM, with 1.2 times the van der Waals radii (1.32 Å for H, and at least 2.4 Å for metals) and no surface tensions. The values in a vacuum are on the same structures. There most ions with two or more negative charges don't bind their last electrons, which only the basis holds in. CCSD(T) is a composite estimate of its basis limit in a vacuum, with ωB97M-V's solvation energy added: Hartree–Fock in quadruple zeta, MP2's correlation extrapolated from triple and quadruple zeta (both by PySCF), and Psi4's DLPNO-CCSD(T) less its local MP2 in triple zeta, with its normal cut-offs, but for a tight one on pairs and looser ones on triples. The bases are jun-cc-pV(n+d)Z for H, B to F and Al to Cl, cc-pwCVnZ for the d block, and aug-cc-pwCVnZ less its highest diffuse shell for the heavier p block, with core potentials from Cu on. The d block's outer cores and the heavier p block's d shells are correlated, and other cores are frozen. On 14 small reactions of ours, the local approximation was 0.014 eV (0.6% of their mean size) from canonical CCSD(T) on average, and at most 0.04 eV (3%), and bound every complex a little too weakly.", "charges_and_bond_orders": "Charges, Wiberg's bond orders (both in intrinsic atomic orbitals) and frontier levels are ωB97M-V's in SMD. Atoms are numbered by their lines in that point's own structure, and angles are in degrees.", "free_energies": "A free energy adds to each method's energy the zero-point and thermal terms of a rigid rotor and harmonic oscillator, with Grimme's free-rotor entropy for soft modes, at 1 mol/L. Each state is the lowest arrangement that was found for it, with no symmetry number or entropy of conformers, so values are for one bond. Changes of conformer and of hydrogen bonds, the moves of protons away from an intermediate's centre or within the reactants' and products' complexes, and a metal's uptake of water are all taken to be fast.", "barriers_and_rates": "The barrier is the largest rise in free energy along the path, from the separate reactants, their complex, or any intermediate that is reached before that rise's top. B3LYP-D4, with estimated thermal terms, judges which minima off the path are so reached. But where such a minimum seemed deep enough to raise the barrier, and its way in lay within about 30 kJ/mol of that top, ωB97M-V at 25 °C settles it for all methods. Every method's barrier is along the path that is lowest by ωB97M-V, which needn't be its own lowest. Rates are Eyring's, with no tunnelling or recrossing. The continuum is that of pure water at 25 °C at every temperature, which is a rough stand-in for a hot or concentrated bath, and its own entropy is counted in the energy. Bringing molecules together costs a gas's entropy here, so a barrier from the separate reactants probably grows too fast with temperature, by roughly 15 kJ/mol in 100 K, and these rates give no reliable activation energy."}, "known_errors": "These calculations missed their check against measurements, in every method. On 31 measured rates of molecules in water, ωB97M-V's barriers are 13 kJ/mol (17%) off on average, which is over a hundredfold in rate. It orders 49 of 53 clearly different pairs of molecules' rates rightly, but its differences are about as far off as the measured ones are large. Against 19 etch rates of Si, Ge and their compounds, each taken as one site's barrier, it's 27 kJ/mol (30%) off, and orders only 16 of 21 clear pairs rightly, so it doesn't predict selectivities. Its 22 activation energies are 30 kJ/mol (51%) too low on average. No molecule tested an oxidation, fluoride's attack on Si, or any bond of Si or Ge but Si–O, and nothing tested HfO₂, ZrO₂, a low-k film or any III–V compound but AlN. In our oxidations by peroxides, ωB97M-V is on average 14 kJ/mol (about 12% of the barrier) above CCSD(T) at 100 highest saddles whose O–O is over 1.7 Å, by up to 49, but on average level with it at 292 shorter ones. So a barrier with a long O–O is probably too high, and its choice between two mechanisms with unlike O–O lengths is unreliable. The products' complex is the lowest oxidised form that was found, which may lie further steps beyond the last saddle. In our own tests, three new searches in place of the one, with an earlier and less thorough way of following them up, moved 102 barriers by 4 kJ/mol (6%) on average, 13 of them by over 10, and by at most 26. Converging and vibrating the structures again in a triple-zeta basis on every atom moved 21 smaller cases' barriers by 1.2 kJ/mol (1.4%) on average, and by at most 4. The forces leave out the grid's response. Adding it, on a finer grid, moved 34 structures' free energies by 0.3 kJ/mol on average (0.4% of a typical barrier), and by at most 3.", "separate_reactants": {"about": "The zero of every level is the cluster alone at 1 mol/L, and the etchant together with its waters at 1 mol/L, each in the continuum. The etchant's waters are arranged as in a further search, for forms with fewer hydrogen bonds, whose softer vibrations lower the free energy. ", "cluster": {"centre": "Si2", "centre's_charge": 0.97, "centre's_neighbours": [{"atoms": "Si2–As3", "group": "AsH₂, which leaves", "length_ang": 2.373, "bond_order": 0.99, "charge": -0.09}, {"atoms": "Si2–O1", "group": "OH", "length_ang": 1.666, "bond_order": 0.74, "charge": -0.91, "hydrogen_bonds_accepted": 0, "angle_from_the_leaving_atom": 115}, {"atoms": "Si2–H5", "group": "H", "length_ang": 1.487, "bond_order": 0.89, "charge": -0.18, "angle_from_the_leaving_atom": 108}, {"atoms": "Si2–H6", "group": "H", "length_ang": 1.481, "bond_order": 0.92, "charge": -0.17, "angle_from_the_leaving_atom": 110}], "highest_filled_eV": -9.138, "lowest_empty_eV": 1.042}, "etchant_with_its_waters": {"molecules": "HO₂⁻ + 3 H₂O", "highest_filled_eV": -8.871, "imaginary_modes_counted_as_real_per_cm": ["54i"]}}, "mechanism": "oxidation in several steps", "lowest_path_found": [{"point": "the reactants' complex", "molecules": "AsSiH₄O⁻ + H₂O₂ + 3 H₂O", "free_energy_at_25_C_kJ_per_mol": {"ωB97M-V": 2.6, "PBE0-D3(BJ)": -2.7, "r²SCAN-D4": -4.0, "LC-ωPBE-D3(BJ)": 3.0, "CCSD(T)": 1.6, "ωB97M-V in C-PCM": -3.6}, "energy_without_thermal_terms_by_ωB97M-V_kJ_per_mol": -64.8, "centre": "Si2", "centre's_charge": 0.97, "centre's_neighbours": [{"atoms": "Si2–As3", "group": "AsH₂, which leaves", "length_ang": 2.397, "bond_order": 0.91, "charge": -0.15}, {"atoms": "Si2–O1", "group": "O", "length_ang": 1.614, "bond_order": 0.89, "charge": -1.02, "hydrogen_bonds_accepted": 3, "angle_from_the_leaving_atom": 111}, {"atoms": "Si2–H10", "group": "H", "length_ang": 1.495, "bond_order": 0.87, "charge": -0.2, "angle_from_the_leaving_atom": 109}, {"atoms": "Si2–H11", "group": "H", "length_ang": 1.496, "bond_order": 0.87, "charge": -0.21, "angle_from_the_leaving_atom": 105}], "imaginary_modes_counted_as_real_per_cm": ["40i"]}, {"point": "saddle 1", "what": "Between the two ends of its descents, Si2–O4 forms.", "unstable_mode_per_cm": "78i", "that_mode_mostly_changes": ["Si2–O4"], "free_energy_at_25_C_kJ_per_mol": {"ωB97M-V": 36.6, "PBE0-D3(BJ)": 39.2, "r²SCAN-D4": 34.1, "LC-ωPBE-D3(BJ)": 42.0, "CCSD(T)": 40.0, "ωB97M-V in C-PCM": 29.6}, "energy_without_thermal_terms_by_ωB97M-V_kJ_per_mol": -35.4, "centre": "Si2", "centre's_charge": 0.96, "centre's_neighbours": [{"atoms": "Si2–As3", "group": "AsH₂, which leaves", "length_ang": 2.379, "bond_order": 0.95, "charge": -0.11}, {"atoms": "Si2–O1", "group": "OH", "length_ang": 1.676, "bond_order": 0.72, "charge": -0.9, "hydrogen_bonds_accepted": 1, "angle_from_the_leaving_atom": 113}, {"atoms": "Si2–O4", "group": "O(O)", "length_ang": 2.482, "bond_order": 0.14, "charge": -0.55, "hydrogen_bonds_accepted": 2, "angle_from_the_leaving_atom": 78}, {"atoms": "Si2–H10", "group": "H", "length_ang": 1.483, "bond_order": 0.88, "charge": -0.19, "angle_from_the_leaving_atom": 116}, {"atoms": "Si2–H11", "group": "H", "length_ang": 1.5, "bond_order": 0.86, "charge": -0.21, "angle_from_the_leaving_atom": 106}]}, {"point": "intermediate 1", "what": "an adduct", "molecules": "AsSiH₆O₃⁻ + 3 H₂O", "free_energy_at_25_C_kJ_per_mol": {"ωB97M-V": 8.7, "PBE0-D3(BJ)": 8.8, "r²SCAN-D4": 2.9, "LC-ωPBE-D3(BJ)": 17.0, "CCSD(T)": 8.3, "ωB97M-V in C-PCM": -9.4}, "energy_without_thermal_terms_by_ωB97M-V_kJ_per_mol": -67.8, "centre": "Si2", "centre's_charge": 1.11, "centre's_neighbours": [{"atoms": "Si2–As3", "group": "AsH₂, which leaves", "length_ang": 2.566, "bond_order": 0.68, "charge": -0.35}, {"atoms": "Si2–O1", "group": "OH", "length_ang": 1.703, "bond_order": 0.67, "charge": -0.88, "hydrogen_bonds_accepted": 1, "angle_from_the_leaving_atom": 94}, {"atoms": "Si2–O4", "group": "O(O)", "length_ang": 1.816, "bond_order": 0.48, "charge": -0.55, "hydrogen_bonds_accepted": 1, "angle_from_the_leaving_atom": 172}, {"atoms": "Si2–H10", "group": "H", "length_ang": 1.491, "bond_order": 0.85, "charge": -0.23, "angle_from_the_leaving_atom": 90}, {"atoms": "Si2–H11", "group": "H", "length_ang": 1.496, "bond_order": 0.83, "charge": -0.22, "angle_from_the_leaving_atom": 89}]}, {"point": "saddle 2", "what": "Between the two ends of its descents, As3–O4 forms, Si2–As3 breaks, O4–O5 breaks and H9 moves from O1 to O5.", "unstable_mode_per_cm": "387i", "that_mode_mostly_changes": ["O4–O5", "As3–O4"], "free_energy_at_25_C_kJ_per_mol": {"ωB97M-V": 39.9, "PBE0-D3(BJ)": 32.1, "r²SCAN-D4": 6.7, "LC-ωPBE-D3(BJ)": 62.1, "CCSD(T)": 29.5, "ωB97M-V in C-PCM": 25.0}, "energy_without_thermal_terms_by_ωB97M-V_kJ_per_mol": -31.5, "centre": "Si2", "centre's_charge": 1.13, "centre's_neighbours": [{"atoms": "Si2–As3", "group": "AsH₂, which leaves", "length_ang": 2.63, "bond_order": 0.55, "charge": -0.26}, {"atoms": "Si2–O1", "group": "OH", "length_ang": 1.726, "bond_order": 0.61, "charge": -0.91, "hydrogen_bonds_accepted": 1, "angle_from_the_leaving_atom": 160}, {"atoms": "Si2–O4", "group": "O(O)", "length_ang": 1.731, "bond_order": 0.61, "charge": -0.57, "hydrogen_bonds_accepted": 1, "angle_from_the_leaving_atom": 73}, {"atoms": "Si2–H10", "group": "H", "length_ang": 1.496, "bond_order": 0.84, "charge": -0.22, "angle_from_the_leaving_atom": 84}, {"atoms": "Si2–H11", "group": "H", "length_ang": 1.486, "bond_order": 0.87, "charge": -0.21, "angle_from_the_leaving_atom": 96}], "other_changing_bonds": [{"atoms": "As3–O4", "length_ang": 2.679, "bond_order": 0.13}, {"atoms": "O4–O5", "length_ang": 1.61, "bond_order": 0.85}]}, {"point": "the products' complex", "molecules": "AsSiH₄O₂⁻ + 4 H₂O", "free_energy_at_25_C_kJ_per_mol": {"ωB97M-V": -373.5, "PBE0-D3(BJ)": -356.4, "r²SCAN-D4": -366.4, "LC-ωPBE-D3(BJ)": -361.7, "CCSD(T)": -377.1, "ωB97M-V in C-PCM": -368.6}, "energy_without_thermal_terms_by_ωB97M-V_kJ_per_mol": -452.9, "centre": "Si2", "centre's_charge": 1.32, "centre's_neighbours": [{"atoms": "Si2–As3", "group": "AsH₂(O), which leaves", "length_ang": 3.166, "bond_order": 0, "charge": 0.58}, {"atoms": "Si2–O1", "group": "O", "length_ang": 1.597, "bond_order": 0.97, "charge": -1.09, "hydrogen_bonds_accepted": 2}, {"atoms": "Si2–O4", "group": "O(As)", "length_ang": 1.675, "bond_order": 0.69, "charge": -0.94, "hydrogen_bonds_accepted": 1}, {"atoms": "Si2–H10", "group": "H", "length_ang": 1.495, "bond_order": 0.84, "charge": -0.24}, {"atoms": "Si2–H11", "group": "H", "length_ang": 1.493, "bond_order": 0.84, "charge": -0.23}]}], "barrier": {"at_25_C_kJ_per_mol": {"ωB97M-V": 39.9, "PBE0-D3(BJ)": 41.9, "r²SCAN-D4": 38.1, "LC-ωPBE-D3(BJ)": 62.1, "CCSD(T)": 40.0, "ωB97M-V in C-PCM": 34.4}, "range_over_the_methods_kJ_per_mol": 27.7, "that_range_as_percent_of_ωB97M-V's_barrier": 69, "by_ωB97M-V_it_runs": "from the separate reactants to saddle 2", "its_parts_by_ωB97M-V_kJ_per_mol": {"energy_in_a_vacuum": -107.9, "the_continuum": 76.4, "zero_point_energy": 12.6, "thermal_enthalpy": -3.8, "minus_T_times_entropy": 62.6}, "the_same_rise_by_the_structures'_B3LYP-D4_kJ_per_mol": 40.3}, "rates": [{"celsius": 25, "barrier_by_ωB97M-V_kJ_per_mol": 39.9, "log10_of_the_rate_per_second_with_1_mol_per_L_of_etchant": {"ωB97M-V": 5.8, "PBE0-D3(BJ)": 5.5, "r²SCAN-D4": 6.1, "LC-ωPBE-D3(BJ)": 1.9, "CCSD(T)": 5.8, "ωB97M-V in C-PCM": 6.8}, "log10_of_the_dilute_rate_constant_from_the_separate_reactants_by_ωB97M-V_L_per_mol_s": 5.8}, {"celsius": 80, "barrier_by_ωB97M-V_kJ_per_mol": 51.0, "log10_of_the_rate_per_second_with_1_mol_per_L_of_etchant": {"ωB97M-V": 5.3, "PBE0-D3(BJ)": 5.4, "r²SCAN-D4": 6.1, "LC-ωPBE-D3(BJ)": 2.1, "CCSD(T)": 5.3, "ωB97M-V in C-PCM": 6.8}}], "net_reaction": {"about": "That bond's reaction with the neutral reagent, between separate molecules in the continuum with no explicit water, each at 1 mol/L but for water, which is pure. The path's own products may differ from these, as by taking up water. Against eight measured equilibria, ωB97M-V's net reactions are 28 kJ/mol (109%) too favourable for the four in which HF replaces a borate's OH, and 6 (47%) off on average for the rest.", "smiles": "OO + O[SiH2][AsH2] >> O + O[SiH2]O[AsH2]", "free_energy_at_25_C_kJ_per_mol": {"ωB97M-V": -388.3, "PBE0-D3(BJ)": -366.6, "r²SCAN-D4": -374.9, "LC-ωPBE-D3(BJ)": -379.4, "CCSD(T)": -392.7, "ωB97M-V in C-PCM": -381.3}, "energy_without_thermal_terms_by_ωB97M-V_kJ_per_mol": -403.8}, "starts_in_the_search": 7206, "series": ["SiH₂(OH) bound to a dopant, in which what changes is the group that leaves", "SiH₂(OH)–AsH₂ with each etchant"], "structures_ang": {"the separate cluster": ["O -0.643 0.157 1.534", "Si -0.761 0.339 -0.118", "As 1.219 -0.132 -1.340", "H -0.331 -0.695 1.877", "H -1.839 -0.531 -0.658", "H -1.136 1.759 -0.305", "H 2.106 0.590 -0.330", "H 1.386 -1.488 -0.660"], "the reactants' complex": ["O -0.732 -0.691 0.309", "Si 0.468 -0.979 1.350", "As 2.484 0.121 0.665", "O -2.022 1.544 0.423", "O -1.007 2.440 0.932", "O -0.090 0.106 -2.128", "O -2.380 -2.631 -0.453", "O 0.648 2.567 -1.223", "H -1.538 0.645 0.413", "H 0.729 -2.443 1.506", "H 0.185 -0.456 2.722", "H 3.341 -0.605 1.701", "H 2.794 -0.896 -0.430", "H -0.405 2.558 0.147", "H 0.658 -0.427 -2.436", "H -0.318 -0.260 -1.220", "H -1.766 -1.907 -0.136", "H -2.982 -2.784 0.289", "H 1.510 2.412 -0.803", "H 0.422 1.687 -1.625"], "saddle 1": ["O 0.382 -1.268 -1.515", "Si -0.993 -0.333 -1.300", "As -0.678 1.948 -1.895", "O 0.451 0.484 0.545", "O 1.842 0.347 0.114", "O 0.310 -3.456 0.349", "O 0.261 2.877 1.643", "O 0.193 -1.456 2.287", "H 1.153 -0.886 -1.037", "H -1.766 -0.573 -0.058", "H -1.853 -0.926 -2.377", "H -1.781 1.997 -2.952", "H -1.588 2.470 -0.791", "H 1.992 1.160 -0.402", "H 0.333 -2.852 -0.420", "H 0.288 -2.830 1.111", "H 0.330 1.965 1.223", "H -0.142 3.424 0.954", "H 0.311 -0.687 1.638", "H 0.954 -1.406 2.883"], "intermediate 1": ["O 1.330 0.068 -0.254", "Si 1.050 -1.259 0.775", "As 3.350 -1.102 1.901", "O -0.671 -1.398 0.211", "O -0.833 -1.791 -1.182", "O -0.388 0.671 -2.278", "O -2.397 2.216 -1.141", "O -2.622 0.345 0.823", "H 2.234 0.410 -0.200", "H 1.402 -2.614 0.263", "H 0.419 -1.066 2.118", "H 4.216 -0.873 0.659", "H 3.335 0.386 2.260", "H -0.774 -0.923 -1.663", "H 0.307 0.638 -1.580", "H -1.078 1.279 -1.921", "H -2.050 3.040 -0.765", "H -2.504 1.604 -0.368", "H -1.884 -0.294 0.622", "H -2.443 0.661 1.721"], "saddle 2": ["O -0.019 -2.095 -0.712", "Si 0.794 -0.628 -1.119", "As 1.471 1.913 -1.117", "O 1.282 -0.222 0.491", "O 1.281 -1.466 1.514", "O -1.178 0.683 1.690", "O -2.467 -1.421 0.361", "O -1.533 3.065 0.309", "H 0.387 -2.510 0.072", "H -0.343 -0.152 -1.966", "H 1.945 -1.088 -1.938", "H 1.721 1.775 -2.622", "H 2.962 1.857 -0.788", "H 2.244 -1.547 1.633", "H -0.269 0.477 1.391", "H -1.719 -0.040 1.294", "H -2.753 -2.138 0.947", "H -1.631 -1.750 -0.056", "H -1.474 2.220 0.817", "H -0.702 3.068 -0.201"], "the products' complex": ["O 0.186 -1.554 -0.177", "Si 1.254 -1.083 0.912", "As -0.361 0.782 2.896", "O 0.899 0.402 1.601", "O 0.692 -0.832 -2.650", "O -0.938 1.358 -2.129", "O -2.148 -0.325 -0.268", "O 0.833 2.491 -0.257", "H -1.270 -0.815 -0.182", "H 1.373 -2.044 2.051", "H 2.610 -0.871 0.324", "H 0.358 0.056 4.040", "H -1.263 -0.432 2.641", "H 0.509 -1.157 -1.709", "H -0.346 0.644 -2.464", "H -1.492 0.874 -1.472", "H -2.285 0.086 0.599", "H 0.301 -1.499 -3.233", "H 0.212 2.142 -0.936", "H 0.876 1.776 0.415"]}, "run_times": ["search by a learned potential (OrbMol-v2) plus a model of solvation, 2 runs (12 to 20 atoms): 329 to 1,517 s each on 16 vCPUs (AMD EPYC).", "convergence of saddles, with the descents to their ends, by B3LYP-D4 in C-PCM water, in PySCF, 2 runs (20 atoms): 444 to 519 s each on 8 vCPUs (Intel Xeon).", "relaxation of the lowest candidates by B3LYP-D4 in C-PCM water, in PySCF, 3 runs (20 atoms): 261 to 345 s each on 8 vCPUs (AMD EPYC, Intel Xeon).", "vibrations by B3LYP-D4 in C-PCM water, in PySCF, 5 runs (20 atoms): 240 to 471 s each on 16 vCPUs (AMD EPYC, Intel Xeon).", "search by a learned potential (OrbMol-v2) plus a model of solvation, 4 runs (3 to 9 atoms): 10 to 171 s each on 4 vCPUs (AMD EPYC).", "relaxation of the lowest candidates by B3LYP-D4 in C-PCM water, in PySCF, 5 runs (3 to 12 atoms): 17 to 139 s each on 4 vCPUs (AMD EPYC, Intel Xeon).", "vibrations by B3LYP-D4 in C-PCM water, in PySCF, 5 runs (3 to 12 atoms): 7 to 170 s each on 4 vCPUs (AMD EPYC, Intel Xeon).", "def2-TZVPD single points in PySCF, in four functionals in SMD water, and in ωB97M-V also in C-PCM and a vacuum, 10 runs (3 to 20 atoms): 18 to 566 s each on 4 vCPUs (AMD EPYC, Intel Xeon)."]}